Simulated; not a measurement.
{"formula": "Ca3CoGa3", "space_group": "C2/m", "property": "magnetic ground state among collinear orders", "method": {"name": "r²SCAN", "program": "dft", "known_error": "On metals of V to Ni other than oxides and halides in our tests, it told rightly whether a magnet has a net moment or is an antiferromagnet in 82 of 96, made strong magnets' net moments 14% too large on average, and gave moments to 13 of 22 that have no magnetic order. Its competing phases and elements may have used any of our builds. Put on one zero, their energies agreed within 0.13 meV per atom in nine of ten, but about one magnetic run in fifty ended in another state."}, "notes": ["The moments are spins alone, and a site's is that within a sphere whose radius is about 0.4 of its atom's shortest bond.", "r²SCAN puts the magnetic metals Cr, Fe and Co too low in energy beside many of their compounds, so one that has been made can seem unstable, most of all where that element is among its competing phases.", "Plain r²SCAN's moments in the antiferromagnetic metals that we tested were about right where the measured ones are large, but 1 to 2 μB too high where those are about 2 μB or less. Plain r²SCAN also gives moments, small or large, to many metals that have no magnetic order."], "caution": "Some of these results are doubtful; see the notes after them.", "values": {"magnetic_order": "antiferromagnetic", "kind_of_order_is_decided_in_this_method": true, "net_moment_μB_per_formula_unit": 0.0, "site_moments_μB": {"Co": [1.56, -1.56]}, "list_of_orders": [{"order": "the ground state's order (spins opposed in half of the Co–Co pairs at 3.40 Å, none at 5.34 Å and all at 11.08 Å)", "energy_meV_per_magnetic_atom": -32}, {"order": "spins opposed in half of the Co–Co pairs at 3.40 Å, all at 5.34 Å and all at 11.08 Å", "energy_meV_per_magnetic_atom": -21}, {"order": "spins opposed in half of the Co–Co pairs at 3.40 Å, none at 5.34 Å and none at 11.08 Å", "energy_meV_per_magnetic_atom": -13.5}, {"order": "spins opposed in half of the Co–Co pairs at 3.40 Å, all at 5.34 Å and none at 11.08 Å", "energy_meV_per_magnetic_atom": -6.4}, {"order": "parallel spins", "energy_meV_per_magnetic_atom": 0}, {"order": "spins opposed in all of the Co–Co pairs at 3.40 Å, all at 5.34 Å and none at 11.08 Å", "energy_meV_per_magnetic_atom": 4.9}]}, "structure": {"cell": {"a": 10.84, "b": 4.411, "c": 14.612, "beta": 111.88}, "sites": [["Ca", "4i", 0.0275, 0, 0.3866], ["Ca", "4i", 0.1017, 0, 0.9229], ["Ca", "4i", 0.2573, 0, 0.2309], ["Co", "4i", 0.2614, 0, 0.5898], ["Ga", "4i", 0.3419, 0, 0.453], ["Ga", "4i", 0.394, 0, 0.9204], ["Ga", "4i", 0.4324, 0, 0.7546]], "relaxed_in": "r²SCAN", "starting_structure": "a calculated one from the Alexandria database"}, "ground_state": {"method": "r²SCAN", "program": "dft", "energy_above_hull_meV_per_atom": 72}, "notes_on_the_results": {"notes": ["By their coarse meshes of k-points, the list's energies can be several meV off.", "Spins are opposed in half of the Co–Co pairs at 3.37 Å and in all at 4.41 Å. The spins form (110) layers 1.9 to 2.1 Å apart, two up and two down.", "This is the lowest state found from 13 collinear starts. The list's distances and energies, per Co, are from rougher runs with fewer k-points, on the structure relaxed from parallel spins. With the two compared states relaxed and with the full k-points, this state lies 35 meV per Co below parallel spins. The list leaves out further states, from +1.1 up.", "In its magnetic order, a distortion shifts atoms by up to 0.02 Å, which is averaged out in the structure that is given."]}}